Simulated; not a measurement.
{"formula": "Y3ScZn2", "space_group": "P4/mmm", "property": "a calculation that gave no result", "of": {"calculation": "magnetocrystalline anisotropy", "settings": {"functional": "r2SCAN", "self-consistent": false}}, "method": {"name": "magnetocrystalline anisotropy, for the crystal as relaxed in r²SCAN", "program": "dft"}, "notes": ["The remaining notes are on the crystal's structure and ground state.", "r²SCAN can give a metal moments that are too large, or that the real one lacks, and can choose the wrong order."], "structure": {"cell": {"a": 3.553, "c": 11.898}, "sites": [["Y", "1a", 0, 0, 0], ["Y", "2g", 0, 0, 0.2998], ["Sc", "1d", 0.5, 0.5, 0.5], ["Zn", "2h", 0.5, 0.5, 0.1507]], "relaxed_in": "r²SCAN", "starting_structure": "a calculated one from the Alexandria database"}, "ground_state": {"method": "r²SCAN", "program": "dft", "energy_above_hull_meV_per_atom": 46, "magnetic_order": "ferromagnetic"}, "notes_on_the_results": {"notes": ["The anisotropy is not settled, since the spins' response to spin–orbit coupling could not be solved."]}, "run_times": {"this_calculation": ["r²SCAN single point with force-theorem magnetic anisotropy, stopped by an error (6 atoms, 288 k-points, spin-polarised): 37 s on 16 vCPUs (Intel Xeon)."]}}